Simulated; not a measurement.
{"molecule": "Ru(CO)3", "what": "How tricarbonylruthenium ionises, takes up an electron and breaks into ions, in the gas", "formula": "C3O3Ru", "ligands": {"CO": "carbonyl"}, "about": "Each species is calculated as one molecule in vacuum, in its lowest form found. Molecules are chosen to fill series, and some have never been made.", "series": ["The ions of M(CO)3, in the gas", "The ions of Ru(CO)2L (L neutral), in the gas", "The ions of RuHₙ(CO)3, in the gas", "The ions of RuFₙ(CO)3, in the gas", "The ions of RuClₙ(CO)3, in the gas", "The ions of RuBrₙ(CO)3, in the gas", "The ions of RuIₙ(CO)3, in the gas", "The ions of Ru(CO)ₙ, in the gas", "The ions of Ru(CO)₃₋ₙ(PF3)ₙ, in the gas", "Ions by the loss of CO from M(CO)3, in the gas", "Ions by the loss of CO from Ru(CO)2L (L neutral), in the gas", "Ions by the loss of L from Ru(CO)2L (L neutral), in the gas", "Ions by the loss of CO from RuHₙ(CO)3, in the gas", "Ions by the loss of CO from RuFₙ(CO)3, in the gas", "Ions by the loss of CO from RuClₙ(CO)3, in the gas", "Ions by the loss of CO from RuBrₙ(CO)3, in the gas", "Ions by the loss of CO from RuIₙ(CO)3, in the gas", "Ions by the loss of CO from Ru(CO)ₙ, in the gas"], "method": {"program": "PySCF 2.15.1, with density fitting. Our own code converges most of its orbitals, by direct minimisation, moves the atoms, and does some of its sums in a faster order.", "structures": "Relaxed in ωB97X-D3(BJ) and def2-TZVP (def2-SVP on C and H past 12 atoms), with core potentials beyond Kr, and with diffuse s and p functions for an anion. Differences of its forces gave the harmonic vibrations. Hirshfeld's charges and spins rest on spherical, spin-restricted Hartree–Fock atoms in their ground configurations, with fractional fillings.", "search": "A neutral's shapes, conformers and spins were searched with the learned potential OrbMol-v2, and then with DFT. Each ion was relaxed in its likely spins, first in def2-SVP, from the neutral's structure, from forms that the potential proposed and, with up to 8 atoms, from stretched and bent ones. It's the lowest form that any start reached, even if its bonds changed. Other isomers weren't searched for, and may lie lower.", "energies": "Differences of single points on those structures, with all electrons and scalar relativity (X2C), in x2c-TZVPPall with diffuse s, p and d functions (on H, x2c-TZVPall with a diffuse s). Each electronic state is the lowest found in ωB97X-D3(BJ), and the other methods start from it. Open shells are unrestricted, and so is a singlet where that was found to lower it. The main method is ωB97M-V, whose VV10 term is added after convergence, and B2GP-PLYP is a double hybrid. Each species has the spin that is lowest in ωB97M-V, unless all three other functionals put another lower. PBE0, and r²SCAN more so, tend to spread a hole or an extra electron too widely, which makes such ions too stable. An anion counts only if it holds its electron, in ωB97M-V and at its own structure, since the energy of one that doesn't depends on the basis.", "CCSD(T)": "On BHandHLYP's determinant of the same state, in x2c-QZVPPall with diffuse s to f functions (on H, x2c-TZVPPall with diffuse s and p). The empty orbitals are cut to the natural ones with fillings over about 10⁻⁴, and MP2 adds the rest. The valence is correlated, with the outer core of groups 1 to 12 and the filled d shell of groups 13 and 14. It isn't extrapolated to a complete basis.", "shared_terms": "Every method's value includes the same spin–orbit shift, from two-component X2C with Boettger's screening, in a split-valence basis, with 30% exact and 70% non-collinear Slater exchange, whose spin part is scaled where a transition metal's spin would otherwise change. In tests that scaling itself lowered a state by up to 0.14 eV (2% of an ionisation energy), and which states had it isn't recorded. The shift can also miss much of a degenerate level's lowering, which matters most in small radicals of heavy metals. Adiabatic values and thresholds are for 0 K, with the same unscaled zero-point energies. Vertical ones have none. An affinity is positive where the anion lies below the neutral.", "neutrals_whose_search_was_refined_in_PBE0-D3(BJ)_in_dft": ["Ru(CO)3", "Ru(CO)2", "CO"]}, "checks_against_measurements": ["On 24 measured vertical ionisation energies of transition metals' compounds (d⁰ and d¹⁰ halides and oxides, metallocenes and two carbonyls), ωB97M-V is off by a mean of 0.22 eV (2.3%), which passes the limit of 5% that was set beforehand, as do its trends. It had no case like this one, so this counts as unchecked.", "On 23 measured adiabatic ionisation energies of transition metals' compounds (small oxides, carbonyls, Cp compounds and three monofluorides), ωB97M-V is off by a mean of 0.22 eV (2.9%), which passes the limit of 5% that was set beforehand, as do its trends. It had no case like this one, so this counts as unchecked.", "On 36 measured adiabatic electron affinities of transition metals' compounds (mostly oxides and carbonyls, with only two halides), ωB97M-V is off by a mean of 0.20 eV (9.8%), which passes the limit of 12% that was set beforehand, as do its trends. It had no case like this one, so this counts as unchecked.", "On 14 measured vertical detachment energies (two thirds of them of metal halides' closed-shell anions), ωB97M-V is off by a mean of 0.13 eV (2.7%), but that is too few to judge. It gave no value for 1 more. Its mean signed error is -2.0%, and its largest is 0.22 eV. Its differences between related molecules are 17% off, and 5 of the 5 that are clearly not zero have the right sign. The other methods' mean errors are PBE0-D3(BJ) 11.1% on 14, r²SCAN-D4 15.0% on 14, B2GP-PLYP-D3(BJ) 5.4% on 14, CCSD(T) 1.2% on 14.", "On 16 measured thresholds of dissociative ionisation (of halomethanes, three hydrides and three carbonyls), ωB97M-V is off by a mean of 0.25 eV (2.1%), which passes the limit of 3% that was set beforehand, as do its trends. It had no case like this one, so this counts as unchecked.", "Vertical affinities and the other thresholds have no check of their own."], "check_of_the_search": "120 of these molecules, of up to 25 atoms, were drawn at random and calculated again from other starts, with twice the search. Of 63 main-group ones, 59 kept their ionisation energies and adiabatic affinity within 0.05 eV (about 0.5% of an ionisation energy), and in 1 a value changed by over 0.2 eV or only one search found the ion. Of 57 with a transition metal, 54 kept their ionisation energies and adiabatic affinity within 0.05 eV (about 0.5% of an ionisation energy), and in none a value changed by over 0.2 eV or only one search found the ion.", "check_in_a_second_code": "Psi4 1.11 repeated ωB97M-V's single points for 56 small molecules drawn at random, from its own first guess and with no search for the electronic state. Of 99 adiabatic ionisation energies and affinities, 88 agree within 0.02 eV (about 0.2% of an ionisation energy, or 1% of an affinity), and 9 differ by over 0.1 eV. In 8 of those Psi4's total energies are the higher, as they would be if it stopped in a higher state. The median difference is 0.3 meV. ", "doubts": ["Some of these results are doubtful; see the notes after them."], "ionisation": {"vertical_ionisation_energy": {"eV": {"ωB97M-V": 7.92, "PBE0-D3(BJ)": 8.1, "r²SCAN-D4": 8.23, "B2GP-PLYP-D3(BJ)": 8.4, "CCSD(T)": 8.19}, "agreement": "They agree on its sign, and span 0.48 eV (6% of ωB97M-V's).", "of_which_eV": {"spin–orbit": -0.01}}, "adiabatic_ionisation_energy": {"eV": {"ωB97M-V": 7.16, "PBE0-D3(BJ)": 7.47, "r²SCAN-D4": 7.69, "B2GP-PLYP-D3(BJ)": 7.8, "CCSD(T)": 7.53}, "agreement": "They agree on its sign, and span 0.64 eV (9% of ωB97M-V's).", "of_which_eV": {"zero-point": 0.01, "spin–orbit": -0.01}}, "the_ion's_relaxation_from_the_neutral's_structure_in_ωB97M-V_eV": -0.78, "the_orbital_that_is_emptied_in_ωB97M-V": {"percent_on": {"Ru 4d": 78, "Ru 5s": 10, "C 2p": 5}, "rms_radius_Å": 1.3, "without_that_electron_it_is_a": "doublet"}}, "attachment": {"vertical_electron_affinity": {"eV": {"ωB97M-V": 1.33, "PBE0-D3(BJ)": 1.52, "r²SCAN-D4": 1.64, "B2GP-PLYP-D3(BJ)": 1.67, "CCSD(T)": 1.5}, "agreement": "They agree on its sign, and span 0.34 eV (26% of ωB97M-V's).", "of_which_eV": {"spin–orbit": 0.0}}, "adiabatic_electron_affinity": {"eV": {"ωB97M-V": 1.58, "PBE0-D3(BJ)": 1.81, "r²SCAN-D4": 2.0, "B2GP-PLYP-D3(BJ)": 1.99, "CCSD(T)": 1.79}, "agreement": "They agree on its sign, and span 0.42 eV (27% of ωB97M-V's).", "of_which_eV": {"zero-point": 0.04, "spin–orbit": 0.0}}, "anion's_vertical_detachment_energy": {"eV": {"ωB97M-V": 1.97, "PBE0-D3(BJ)": 2.16, "r²SCAN-D4": 2.26, "B2GP-PLYP-D3(BJ)": 2.34, "CCSD(T)": 2.12}, "agreement": "They agree on its sign, and span 0.37 eV (19% of ωB97M-V's).", "of_which_eV": {"spin–orbit": 0.0}}, "the_ion's_relaxation_from_the_neutral's_structure_in_ωB97M-V_eV": -0.21, "the_extra_electron's_orbital_in_the_relaxed_anion_in_ωB97M-V": {"percent_on": {"Ru 4d": 35, "C 2p": 29, "O 2p": 12, "C 2s": 11, "beyond the free atoms' filled and partly filled shells": 10}, "rms_radius_Å": 1.9, "without_that_electron_it_is_a": "singlet"}}, "breaking": {"a_threshold_is": "The least energy that an electron has to bring, for two parts at rest in their lowest forms. An ion can appear later than that, since no barrier or rate of breaking is calculated, and attachment happens only at the molecule's resonances, which aren't calculated either. A negative threshold means that the step gives out energy. To break a bond into neutrals or an ion pair, an electron usually has to excite the molecule first, which can take several eV more than the energy given. Only the breaks that are listed were calculated, and another, such as one within a ligand or the loss of H2 or HX, may need less.", "breaks": [{"parts": [{"species": "Ru(CO)2", "name": "dicarbonylruthenium", "spins": {"Ru(CO)2": "singlet", "Ru(CO)2⁺": "doublet", "Ru(CO)2⁻": "doublet"}, "in_ωB97M-V_eV": {"adiabatic ionisation energy": 7.21, "adiabatic electron affinity": 1.18}}, {"species": "CO", "name": "carbon monoxide", "spins": {"CO": "singlet", "CO⁺": "doublet"}, "in_ωB97M-V_eV": {"adiabatic ionisation energy": 14.21}, "notes": ["No form of CO⁻ was found that holds its electron and lies less than 1 eV above CO, in ωB97X-D3(BJ) and without zero-point energy."]}], "thresholds": [{"bond dissociation energy at 0 K": "Ru(CO)3 → Ru(CO)2 + CO", "eV": {"ωB97M-V": 1.53, "PBE0-D3(BJ)": 1.79, "r²SCAN-D4": 1.91, "B2GP-PLYP-D3(BJ)": 1.74, "CCSD(T)": 1.57}, "agreement": "They agree on its sign, and span 0.38 eV (25% of ωB97M-V's).", "of_which_eV": {"zero-point": -0.08, "spin–orbit": 0.0}}, {"dissociative ionisation": "e⁻ + Ru(CO)3 → Ru(CO)2⁺ + CO + 2 e⁻", "eV": {"ωB97M-V": 8.74, "PBE0-D3(BJ)": 9.23, "r²SCAN-D4": 9.51, "B2GP-PLYP-D3(BJ)": 9.56, "CCSD(T)": 9.2}, "agreement": "They agree on its sign, and span 0.82 eV (9% of ωB97M-V's).", "of_which_eV": {"zero-point": -0.08, "spin–orbit": -0.01}, "dissociation_energy_of_Ru(CO)3⁺_into_these_in_ωB97M-V_eV": 1.58}, {"dissociative ionisation": "e⁻ + Ru(CO)3 → Ru(CO)2 + CO⁺ + 2 e⁻", "eV": {"ωB97M-V": 15.74, "PBE0-D3(BJ)": 15.76, "r²SCAN-D4": 15.74, "B2GP-PLYP-D3(BJ)": 15.76, "CCSD(T)": 15.57}, "agreement": "They agree on its sign, and span 0.19 eV (1% of ωB97M-V's).", "of_which_eV": {"zero-point": -0.07, "spin–orbit": 0.0}, "dissociation_energy_of_Ru(CO)3⁺_into_these_in_ωB97M-V_eV": 8.59}, {"dissociative attachment": "e⁻ + Ru(CO)3 → Ru(CO)2⁻ + CO", "eV": {"ωB97M-V": 0.35, "PBE0-D3(BJ)": 0.42, "r²SCAN-D4": 0.41, "B2GP-PLYP-D3(BJ)": 0.36, "CCSD(T)": 0.25}, "agreement": "They agree on its sign, and span 0.17 eV (49% of ωB97M-V's).", "of_which_eV": {"zero-point": -0.13, "spin–orbit": -0.01}, "dissociation_energy_of_Ru(CO)3⁻_into_these_in_ωB97M-V_eV": 1.93}, {"ion pair": "e⁻ + Ru(CO)3 → Ru(CO)2⁻ + CO⁺ + e⁻", "eV": {"ωB97M-V": 14.57, "PBE0-D3(BJ)": 14.39, "r²SCAN-D4": 14.24, "B2GP-PLYP-D3(BJ)": 14.39, "CCSD(T)": 14.24}, "agreement": "They agree on its sign, and span 0.33 eV (2% of ωB97M-V's).", "of_which_eV": {"zero-point": -0.12, "spin–orbit": -0.01}}]}], "notes": ["In ωB97M-V the lowest dissociative ionisation here is e⁻ + Ru(CO)3 → Ru(CO)2⁺ + CO + 2 e⁻, at 8.74 eV. It's the lowest in the other methods too."]}, "structures": [{"species": "Ru(CO)3", "spin": "singlet", "spins_relaxed": ["singlet", "triplet"], "electronic_energies_of_other_low_spins_over_this_one_eV": {"triplet": {"ωB97M-V": 0.3, "PBE0-D3(BJ)": 0.33, "r²SCAN-D4": 0.35, "B2GP-PLYP-D3(BJ)": 0.63}}, "in_ωB97X-D3(BJ)": {"parts": [{"part": "Ru", "count": 1, "Hirshfeld_charge_e": 0.23}, {"part": "CO", "count": 2, "distances_Å": {"Ru–C": 1.925}, "Hirshfeld_charge_e": -0.07}, {"part": "CO", "count": 1, "distances_Å": {"Ru–C": 1.806}, "Hirshfeld_charge_e": -0.08}], "angles_degrees": {"C–Ru–C": [88, 147]}, "zero_point_energy_eV": 0.671, "harmonic_wavenumbers_cm⁻¹": "51 88 102 340 350 399 428 460 494 541 616 619 2076 2088 2180", "atoms_Å": "Ru 0.000 0.000 0.000; C -0.841 -0.937 -1.456; O -1.192 -1.610 -2.307; C 1.568 0.210 1.096; O 2.556 0.176 1.664; C -0.511 -1.346 1.089; O -0.851 -2.188 1.789"}}, {"species": "Ru(CO)3⁺", "spin": "doublet", "⟨S²⟩_in_ωB97M-V": 0.75, "spins_relaxed": ["doublet", "quartet"], "starts_relaxed": {"by the learned potential": 20, "by DFT": 7}, "in_ωB97X-D3(BJ)": {"parts": [{"part": "Ru", "count": 1, "Hirshfeld_charge_e": 0.55, "Hirshfeld_spin": 0.98}, {"part": "CO", "count": 2, "distances_Å": {"Ru–C": 2.011}, "Hirshfeld_charge_e": 0.17, "Hirshfeld_spin": 0.01}, {"part": "CO", "count": 1, "distances_Å": {"Ru–C": 1.864}, "Hirshfeld_charge_e": 0.11, "Hirshfeld_spin": 0.01}], "angles_degrees": {"C–Ru–C": [89, 178]}, "zero_point_energy_eV": 0.678, "harmonic_wavenumbers_cm⁻¹": "76 89 98 315 323 345 385 396 468 517 559 582 2220 2258 2314", "atoms_Å": "Ru 0.000 0.000 0.000; C 0.826 0.876 -1.611; O 1.312 1.340 -2.507; C 1.366 -1.268 -0.022; O 2.193 -2.035 -0.036; C -0.787 -0.912 1.612; O -1.199 -1.442 2.508"}}, {"species": "Ru(CO)3⁻", "spin": "doublet", "⟨S²⟩_in_ωB97M-V": 0.76, "starts_relaxed": {"by the learned potential": 16, "by DFT": 7}, "in_ωB97X-D3(BJ)": {"parts": [{"part": "Ru", "count": 1, "Hirshfeld_charge_e": -0.01, "Hirshfeld_spin": 0.59}, {"part": "CO", "count": 2, "distances_Å": {"Ru–C": 1.882}, "Hirshfeld_charge_e": -0.35, "Hirshfeld_spin": 0.16}, {"part": "CO", "count": 1, "distances_Å": {"Ru–C": 1.834}, "Hirshfeld_charge_e": -0.29, "Hirshfeld_spin": 0.09}], "angles_degrees": {"C–Ru–C": [96, 132]}, "zero_point_energy_eV": 0.633, "harmonic_wavenumbers_cm⁻¹": "54 78 81 341 356 360 456 477 511 528 545 576 1911 1921 2015", "atoms_Å": "Ru 0.000 0.000 0.000; C -1.011 -1.080 1.163; O -1.806 -1.574 1.858; C 0.324 1.854 -0.030; O 0.282 3.018 -0.012; C -1.208 -0.008 -1.380; O -2.023 0.028 -2.211"}}], "notes_on_the_results": {"doubts": ["ωB97M-V is 0.46 eV from CCSD(T) for e⁻ + Ru(CO)3 → Ru(CO)2⁺ + CO + 2 e⁻ (and over 0.35 eV for the adiabatic ionisation energy), so the main value is unsure.", "CCSD(T) is unsure, since its triples move it by 0.61 eV for e⁻ + Ru(CO)3 → Ru(CO)2⁺ + CO + 2 e⁻."]}, "run_times": ["ωB97X-D3(BJ) relaxations of a neutral species, with its vibrations, and its single points in four functionals and with spin–orbit coupling, and its ions at that structure, its Hartree–Fock orbitals and its dipole in small fields, in PySCF (7 atoms): 839 s on 8 vCPUs (AMD EPYC).", "CCSD(T) in a quadruple-zeta basis, in PySCF, 12 runs (5 to 7 atoms): 101 to 4,611 s each on 16 vCPUs (AMD EPYC, Intel Xeon).", "search over the ions' shapes, conformers and spins, with the learned potential OrbMol-v2, 2 runs (5 to 7 atoms): 17 to 23 s each on 4 vCPUs (AMD EPYC).", "ωB97X-D3(BJ) relaxations of a cation, with its vibrations, and its single points in four functionals and with spin–orbit coupling, in PySCF (7 atoms): 746 s on 8 vCPUs (AMD EPYC).", "ωB97X-D3(BJ) relaxations of an anion, with its vibrations, and its single points in four functionals and with spin–orbit coupling, in PySCF (7 atoms): 928 s on 8 vCPUs (Intel Xeon).", "ωB97X-D3(BJ) relaxations of a neutral species, with its vibrations, and its single points in four functionals and with spin–orbit coupling, and its ions at that structure, its Hartree–Fock orbitals and its dipole in small fields, in PySCF, 2 runs (2 to 5 atoms): 21 to 616 s each on 4 vCPUs (AMD EPYC).", "ωB97X-D3(BJ) relaxations of a cation, with its vibrations, and its single points in four functionals and with spin–orbit coupling, in PySCF, 2 runs (2 to 5 atoms): 26 to 617 s each on 4 vCPUs (AMD EPYC).", "ωB97X-D3(BJ) relaxations of an anion, with its vibrations, and its single points in four functionals and with spin–orbit coupling, in PySCF (5 atoms): 1,019 s on 4 vCPUs (AMD EPYC).", "CCSD(T) in a quadruple-zeta basis, in PySCF, 2 runs (2 atoms): 7 to 11 s each on 4 vCPUs (AMD EPYC).", "ωB97X-D3(BJ) relaxations of an anion, in PySCF (2 atoms): 14 s on 4 vCPUs (AMD EPYC)."]}